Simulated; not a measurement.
{"subject": "Diffusion of one Ir adatom on Ag(100)", "series": ["Adatoms on Ag(100), in which the adatom changes", "Ir adatoms on metals' fcc (100) faces, in which the substrate's metal changes"], "substrate": "The cell has Ag₈₀ and one adatom, in 11.53 × 11.53 Å at 90°, and is 23.7 Å high. It was cut from the fcc crystal (a = 4.077 Å in r²SCAN+rVV10), with close-packed rows along x, and its lowest 32 atoms are held. The clean slab was relaxed in each semilocal method, also from one random shake, which found nothing lower by over 0.02 eV. No other reconstruction was tried, whatever the real face does.", "method": {"r²SCAN+rVV10": "Plane-wave PAW in the DFT code, with a cutoff of 570 eV (the middle of a smooth one), 3 × 3 k-points centred on Γ, Gaussian smearing of 0.15 eV extrapolated to zero, and a dipole correction. Spin is collinear, with a free moment. Each site and saddle is converged to 0.03 eV/Å on DFT's own forces, and each saddle's DFT curvature along its path is negative or nearly zero, unless a doubt says otherwise. Forces had an SCF tolerance of 1e-6 eV an atom, which is looser than the default. Each energy had the default, and the program's search for lower electronic states.", "PBEsol": "Converged in the same way at its own lattice constant (-0.6%), with a cutoff of 420 eV. Its points began at r²SCAN+rVV10's, and it had no search of its own for other sites or paths.", "RPBE": "Converged in the same way at its own lattice constant (+3.3%), with a cutoff of 420 eV. Its points began at r²SCAN+rVV10's, and it had no search of its own for other sites or paths.", "search": "The learned potential PET-MAD-S v1.6.0 and then PET-OMat-S v1.0.0, corrected to this case's 14 r²SCAN+rVV10 points, proposed the structures. From 4 unlike places it found 1 site and traced 1 path between sites, and 2 exchanges with one surface atom, of which DFT followed the lowest if it came within about 0.6 eV of the hops. Every energy here is DFT's, but which sites a saddle joins, and the stability of each point in other directions, rest on that corrected potential.", "left_out": "The energies have no zero-point or thermal part, and no spin–orbit coupling. The cell is neutral, and the surface has no defects but those named."}, "known_errors": ["Against 87 measured barriers on flat faces, mostly of metals, r²SCAN+rVV10's median error is 26% (0.08 eV), more often too high than too low, which misses our mark of 20%. Between cases that share an adatom or a substrate and differ by over 0.1 eV, it has the right order in 169 of 186 pairs, with a mean error of 47% of the mean difference. The measurements have errors too, and those of different laboratories sometimes differ severalfold. On the 67 that all three have, the median errors are 25% in r²SCAN+rVV10, 26% in PBEsol and 19% in RPBE.", "Against 26 measured adsorption energies of metal atoms, nearly all on metals, r²SCAN+rVV10's median error is 26% (0.53 eV; always guessing the measured median gives 15%), and it binds too strongly in 21. That misses our mark of 10%.", "A harder search from other starts, begun on another potential, was made for 24 random cases of this sort. It changed none of 31 barriers by over 0.03 eV, and 2 more had a value in only one of the searches. Rearranged structures are only met by chance, and it met one over 0.1 eV below the usual search's lowest in 1 of those cases. In one its lowest site was 1.6 eV (20%) higher.", "In 15 random cases on flat metals, two more layers with a finer k-mesh and more vacuum changed barriers by a mean of 0.01 eV (2% of their mean size) and at most 0.03 eV, and adsorption energies by a mean of 0.04 eV (1% or less of their mean size) and at most 0.14 eV. In 1 case the larger cell gave no barrier. In one more the two cells' lowest sites were unlike structures, 2.8 eV apart.", "In 11 random cases on flat metals, a wider cell changed barriers by a mean of 0.01 eV (3% of their mean size) and at most 0.07 eV, and adsorption energies by a mean of 0.04 eV (1% of their mean size) and at most 0.11 eV. In one more the two cells' lowest sites were unlike structures, 1.1 eV apart."], "meanings": "An adsorption energy is from the clean slab and the free atom, and is negative where the atom binds. A barrier for hopping is the highest saddle on the lowest route that was found from the adatom's lowest site to a copy of it, less that site's energy. A structure counts as rearranged, and not as a site, if an atom of the slab has left its place, or if the adatom lies over 2 Å below where it would touch the slab from above (by covalent radii). In an exchange the adatom takes a surface atom's place, and that atom becomes the adatom. Its barrier also counts from the lowest site.", "energies_eV": {"barrier for hopping, in the easiest direction": {"r²SCAN+rVV10": 1.077, "PBEsol": 1.338, "RPBE": 1.107}, "barrier for exchange with a surface atom": {"r²SCAN+rVV10": 0.388, "PBEsol": 0.425, "RPBE": 0.292}, "adsorption energy": {"r²SCAN+rVV10": -3.915, "PBEsol": -4.683, "RPBE": -3.267}, "energy after an exchange, from the adatom's lowest site": {"r²SCAN+rVV10": -1.161}}, "agreement_between_methods": ["The barrier for hopping spans 0.261 eV among these 3 methods, or 22% of their mean size.", "The adsorption energy spans 1.416 eV among these 3 methods, or 36% of their mean size.", "Of the easiest hop and exchange, exchange is lower in r²SCAN+rVV10, PBEsol and RPBE.", "They agree on the sign of each energy that more than one of them gives."], "rates_per_second": {"about": "At 25, 100, 250 and 400 °C, for crossing one copy of that saddle from the site that its barrier counts from, by transition-state theory with no tunnelling or recrossing. Every method takes r²SCAN+rVV10's prefactors, which treat the adatom alone, on a held slab, as a quantum harmonic oscillator. The prefactors haven't been checked against measurements, and an error of 0.1 eV in a barrier changes a rate 49-fold at 25 °C and 5.6-fold at 400 °C.", "hopping, in the easiest direction": {"prefactor": "3.4e12, 3.4e12, 3.4e12, 3.4e12 (from vibrations of 2.9, 3.1 and 3.1 THz at the site, and 2.5 and 3.2 THz across the saddle)", "r²SCAN+rVV10": "2.1e-6, 9.7e-3, 1.4e2, 2.9e4", "PBEsol": "8.3e-11, 2.9e-6, 4.4e-1, 3.3e2", "RPBE": "6.7e-7, 3.8e-3, 7.4e1, 1.8e4", "fastest_over_slowest": "2.6e4, 3.4e3, 3.3e2, 90"}, "exchange with a surface atom": {"prefactor": "3.4e12, 3.4e12, 3.4e12, 3.4e12 (assumed to be that for hopping in the easiest direction, so these rates may be tenfold off or more)", "r²SCAN+rVV10": "9.5e5, 2.0e7, 6.2e8, 4.2e9", "PBEsol": "2.3e5, 6.2e6, 2.7e8, 2.2e9", "RPBE": "4.0e7, 3.9e8, 5.2e9, 2.2e10", "fastest_over_slowest": "1.8e2, 63, 19, 9.9"}}, "routes_in_r²SCAN+rVV10": {"barrier for hopping, in the easiest direction": "Routes of this height span the whole plane. On the corrected potential one of them has 1 move, of 2.9 Å, and advances by (0.0, -2.9) Å.", "barrier for exchange with a surface atom": "On the corrected potential the Ag atom that is pushed out ends 3.8 Å from where the adatom was."}, "sites_and_saddles_in_r²SCAN+rVV10": {"lowest site": {"place": "a fourfold hollow", "nearest_neighbours_A": "4 Ag at 2.61", "height_over_the_clean_slab's_outermost_atom_A": 1.45, "most_displaced_atom_of_the_slab": "Ag, by 0.16 Å", "adatom's_Bader_charge_e": -0.35, "adatom's_Hirshfeld_moment_muB": 1.07, "cell's_moment_muB": 1.11, "change_in_the_work_function_eV": 0.12, "atoms_around_the_adatom_A": "Ir 0.00 0.00 0.00; Ag 1.55 -1.55 -1.42; Ag -1.55 -1.55 -1.42; Ag 1.55 1.55 -1.42; Ag -1.55 1.55 -1.42; Ag 0.00 0.00 -3.33"}, "saddle of the hop": {"energy_over_the_lowest_site_eV": 1.077, "place": "a bridge", "nearest_neighbours_A": "2 Ag at 2.57", "height_over_the_clean_slab's_outermost_atom_A": 1.93, "most_displaced_atom_of_the_slab": "Ag, by 0.17 Å", "adatom's_Bader_charge_e": -0.25, "adatom's_Hirshfeld_moment_muB": 1.88, "cell's_moment_muB": 1.92, "change_in_the_work_function_eV": 0.07, "adatom's_rough_share_of_the_motion_along_the_path": 0.9, "atoms_around_the_adatom_A": "Ir 0.00 0.00 0.00; Ag -1.58 0.00 -2.03; Ag 1.59 0.00 -2.03; Ag -1.43 -2.84 -1.87; Ag -1.43 2.84 -1.87; Ag 1.43 2.84 -1.87; Ag 1.43 -2.84 -1.87"}, "saddle of the exchange": {"energy_over_the_lowest_site_eV": 0.388, "nearest_neighbours_A": "2 Ag at 2.55, 1 Ag at 2.56, 1 Ag at 2.71, 1 Ag at 2.73", "height_over_the_clean_slab's_outermost_atom_A": 0.83, "most_displaced_atom_of_the_slab": "Ag, by 1.33 Å, with its neighbours 1 Ir at 2.56, 2 Ag at 2.61, 1 Ag at 2.86, 1 Ag at 2.96 Å", "adatom's_Bader_charge_e": -0.38, "adatom's_Hirshfeld_moment_muB": 0.86, "cell's_moment_muB": 0.91, "change_in_the_work_function_eV": 0.19, "adatom's_rough_share_of_the_motion_along_the_path": 0.42, "atoms_around_the_adatom_A": "Ir 0.00 0.00 0.00; Ag 2.07 -1.26 -0.81; Ag -1.26 2.07 -0.81; Ag -1.81 -1.81 -0.06; Ag 1.84 1.84 -0.75; Ag 0.34 0.34 -2.69; Ag 0.40 -2.49 -2.75; Ag -2.49 0.40 -2.75"}, "end of the exchange": {"energy_over_the_lowest_site_eV": -1.161, "nearest_neighbours_A": "1 Ag at 2.65, 1 Ag at 2.71, 3 Ag at 2.74, 2 Ag at 2.80, 2 Ag at 2.87", "height_over_the_clean_slab's_outermost_atom_A": -0.26, "most_displaced_atom_of_the_slab": "Ag, by 2.48 Å, with its neighbours 1 Ir at 2.65, 2 Ag at 2.74, 1 Ag at 2.86 Å", "place": "in the place of the atom that it pushed out", "adatom's_Bader_charge_e": -0.45, "adatom's_Hirshfeld_moment_muB": 0.0, "change_in_the_work_function_eV": -0.05, "atoms_around_the_adatom_A": "Ir 0.00 0.00 0.00; Ag -1.21 1.21 2.02; Ag -1.44 1.44 -1.79; Ag 1.47 -1.47 -1.79; Ag 1.48 1.44 -1.80; Ag -1.44 -1.48 -1.80; Ag 0.01 -2.78 0.27; Ag 2.78 -0.01 0.27; Ag 0.09 2.86 0.26; Ag -2.86 -0.10 0.26; Ag 0.02 -0.02 -3.80; Ag -2.83 2.83 0.32; Ag 2.90 -2.90 0.26; Ag -2.87 -2.94 0.26; Ag 2.95 2.86 0.26"}}, "clean_surface": {"work_function_eV": {"r²SCAN+rVV10": 4.29, "PBEsol": 4.39, "RPBE": 4.06}, "top_layer's_d_band_centre_from_the_Fermi_level_eV": {"r²SCAN+rVV10": {"Ag": -4.38}}}, "free_atom": {"moment_muB": {"r²SCAN+rVV10": 3.0, "PBEsol": 3.0, "RPBE": 3.0}}, "notes_on_the_results": {"doubts": ["The methods give the adatom unlike spins at its lowest site, with 1.1 μB in r²SCAN+rVV10, 0.0 μB in PBEsol and 0.4 μB in RPBE."]}, "run_times": ["r²SCAN+rVV10 relaxation of a bulk metal in the DFT code (1 atoms): 8 s on 8 vCPUs (AMD EPYC).", "r²SCAN+rVV10 relaxation of a clean slab (80 atoms): 456 s on 16 vCPUs (AMD EPYC).", "search for sites and paths on the learned potential PET-MAD-S v1.6.0 (81 atoms): 149 s on 8 vCPUs (Intel Xeon).", "r²SCAN+rVV10 single points that steer the search in the DFT code, 3 runs (81 atoms): 19 to 34 s each on one H100.", "search for sites and paths on the learned potential PET-OMat-S v1.0.0, corrected to the DFT points so far, 2 runs (81 atoms): 112 to 146 s each on 8 vCPUs (Intel Xeon).", "r²SCAN+rVV10 points that settle a minimum, and its search for lower states, in the DFT code, 2 runs (81 atoms): 52 to 107 s each on one H100.", "r²SCAN+rVV10 points that settle a saddle, and its search for lower states, in the DFT code, 2 runs (81 atoms): 79 to 84 s each on one H100.", "r²SCAN+rVV10 single point of a clean slab, with the search for lower states, in the DFT code (80 atoms): 40 s on one H100.", "r²SCAN+rVV10 states of a free atom in the DFT code (1 atoms): 242 s on 8 vCPUs (AMD EPYC).", "r²SCAN+rVV10 single points for the adatom's vibrations in the DFT code, 2 runs (81 atoms): 77 to 107 s each on one H100.", "PBEsol relaxation of a bulk metal in the DFT code (1 atoms): 8 s on 8 vCPUs (AMD EPYC).", "PBEsol relaxation of a clean slab, 2 runs (80 atoms): 26 to 237 s each on 16 vCPUs (AMD EPYC).", "PBEsol single point of a clean slab, with the search for lower states, in the DFT code (80 atoms): 247 s on 16 vCPUs (AMD EPYC).", "PBEsol states of a free atom in the DFT code (1 atoms): 30 s on 8 vCPUs (AMD EPYC).", "PBEsol points that settle a minimum, and its search for lower states, in the DFT code (81 atoms): 40 s on one H100.", "PBEsol points that settle a saddle, and its search for lower states, in the DFT code, 2 runs (81 atoms): 42 to 48 s each on one H100.", "RPBE relaxation of a bulk metal in the DFT code (1 atoms): 8 s on 8 vCPUs (AMD EPYC).", "RPBE relaxation of a clean slab, 2 runs (80 atoms): 24 to 261 s each on 16 vCPUs (AMD EPYC).", "RPBE single point of a clean slab, with the search for lower states, in the DFT code (80 atoms): 280 s on 16 vCPUs (AMD EPYC).", "RPBE states of a free atom in the DFT code (1 atoms): 49 s on 8 vCPUs (AMD EPYC).", "RPBE points that settle a minimum, and its search for lower states, in the DFT code (81 atoms): 32 s on one H100.", "RPBE points that settle a saddle, and its search for lower states, in the DFT code, 2 runs (81 atoms): 53 to 63 s each on one H100."]}